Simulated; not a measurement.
{"formula": "Ti3AlC", "space_group": "Pm-3m", "property": "vacancy", "of": {"defect": "Al vacancy", "charge": 0}, "method": {"name": "r²SCAN supercell, relaxed in a fixed cell", "program": "dft", "known_error": "In 25 pure metals the vacancy's energy was 0.3 eV from the measured one on average and up to 1.1 eV off; no alloy or metallic compound was checked, and of magnetic compounds only two oxides, whose O vacancies were 0.3 and 0.9 eV too high."}, "notes": ["It is in a supercell of 50 atoms that repeats every 9.3 Å.", "In the compound the chemical potential of Al is at most its element's, and wherever it is lower, the vacancy costs less by as much."], "structure": {"cell": {"a": 4.167}, "sites": [["Ti", "3c", 0, 0.5, 0.5], ["Al", "1a", 0, 0, 0], ["C", "1b", 0.5, 0.5, 0.5]], "relaxed_in": "r²SCAN", "starting_structure": "a calculated one from the Materials Project"}, "values": {"formation_energy_with_its_atom_put_in_its_element_eV": 3.85, "the_same_with_no_atom_moved_eV": 3.99, "element_as": "fcc Al (space group Fm-3m)", "change_of_net_moment_muB": 0.0}, "ground_state": {"method": "r²SCAN", "program": "dft", "energy_above_hull_meV_per_atom": 0, "magnetic_order": "none"}, "notes_on_the_results": {"notes": ["Relaxing moves the nearest atoms: 12 Ti by 0.05 Å outwards on average.", "A learned potential (PET-OMat) gave DFT its first guess, and found no other low minimum by pushing the atoms around this vacancy."]}, "run_times": {"this_property": ["The learned potential PET-OMat, relaxations of a supercell with a vacancy (49 atoms, 1 defect position): 25 s on 16 vCPUs (Intel Xeon).", "r²SCAN relaxation in a fixed cell, 2 runs (3×3×3 k-mesh, 4 steps): 59 s (50 atoms) and 1.7 min (49 atoms) on 16 vCPUs (AMD EPYC).", "r²SCAN single point, 5 runs: from 12 s (5 atoms, 2,400 k-points) to 3.1 min (49 atoms, 240 k-points) on 16 vCPUs, summing to 6.7 min.", "r²SCAN single point (5 atoms, 270 k-points): 5 s on 4 vCPUs (AMD EPYC).", "Together these used 2.6 vCPU-hours.", "Its runs, timed or not, include those on the perfect crystal, but not any shared ones behind its element's energy."]}}